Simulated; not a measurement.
{"formula": "C4H10ClNO3", "space_group": "P2_1", "property": "band gap under pressure", "method": {"name": "r²SCAN+rVV10, from cells of slightly less and more volume with the shape and atoms relaxed, at 0 K", "program": "dft", "known_error": "In our tests of r²SCAN on nine mostly stiff crystals without moments, the gap's dE/d ln V was on average 1.0 eV from the measured one and its dE/dP 7 meV per GPa, though a soft crystal's error per GPa can be many times that."}, "notes": ["Its molecules, chains or layers are only weakly bound to one another, so the modulus, and any slope per GPa, is rough.", "The remaining notes are on the crystal's structure and ground state.", "In a crystal of molecules, the gap in r²SCAN+rVV10 was typically 35 to 45% narrower than by G₀W₀ in our tests."], "caution": "Some of these results are doubtful; see the notes after them.", "values": {"gap_slope_with_pressure_meV_per_GPa": 37.8, "gap_slope_with_log_volume_eV": -0.56, "least_direct_gap_slope_with_log_volume_eV": -0.72, "hydrostatic_bulk_modulus_GPa": 14.8}, "structure": {"cell": {"a": 5.193, "b": 6.337, "c": 11.38, "beta": 88.35}, "sites": [["C", "2a", 0.1765, 0, 0.2343], ["C", "2a", 0.2384, 0.1165, 0.3467], ["C", "2a", 0.2591, 0.0958, 0.5515], ["C", "2a", 0.3088, 0.7879, 0.2224], ["H", "2a", 0.0326, 0.4781, 0.7678], ["H", "2a", 0.1384, 0.2349, 0.563], ["H", "2a", 0.1237, 0.2616, 0.1282], ["H", "2a", 0.2174, 0.9781, 0.6187], ["H", "2a", 0.2531, 0.0566, 0.0558], ["H", "2a", 0.2447, 0.6855, 0.2949], ["H", "2a", 0.2523, 0.7139, 0.1399], ["H", "2a", 0.3399, 0.1958, 0.808], ["H", "2a", 0.4362, 0.2029, 0.1445], ["H", "2a", 0.4614, 0.1399, 0.5515], ["O", "2a", 0.2034, 0.995, 0.4406], ["O", "2a", 0.3073, 0.2988, 0.3483], ["O", "2a", 0.4219, 0.3246, 0.7774], ["N", "2a", 0.255, 0.139, 0.1348], ["Cl", "2a", 0.2299, 0.9122, 0.8899]], "relaxed_in": "r²SCAN+rVV10", "starting_structure": "a measured one from the Crystallography Open Database"}, "ground_state": {"method": "r²SCAN+rVV10", "program": "dft", "energy_above_hull_meV_per_atom": 181, "band_gap_eV": 5.53, "magnetic_order": "none"}, "notes_on_the_results": {"notes": ["With 2% less and more volume (steps of 0.02 in ln V), and the shape and atoms relaxed, the pressure changes by +0.31 and −0.28 GPa, which is a bulk modulus of 14.8 GPa. Each 1% of volume changes a by 0.27%, b by 0.23% and c by 0.47%, and the angles too.", "The r²SCAN+rVV10 gap changes by +11 meV when squeezed and by −12 meV when stretched, so dE/d ln V is −0.56 eV and dE/dP is 37.8 meV per GPa.", "The least direct gap changes by +15 meV when squeezed and by −14 meV when stretched, so its dE/d ln V is −0.72 eV and its dE/dP is 48.3 meV per GPa.", "A slope of under 1 eV in the volume is within the method's error, so even its sign is unsure."]}, "run_times": {"this_property": ["r²SCAN+rVV10 relaxation in a fixed cell, 9 runs (38 atoms, 108 k-points): from 16 s (2 steps) to 55 s (11 steps) on 16 vCPUs (AMD EPYC), summing to 5.9 min.", "r²SCAN+rVV10 single point with band energies, 3 runs (38 atoms, 24 k-points, bands at 36 k-points): 7 to 10 s each on 16 vCPUs (AMD EPYC), summing to 24 s.", "Together these used 1.7 vCPU-hours."]}}